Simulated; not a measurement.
{"material": "amorphous Si₀.₅Zr₀.₅O₁.₄₅N₀.₃₆ on InAs", "family": "amorphous insulators on silicon, germanium and other cubic channels", "design": {"channel": "InAs", "host": "Zr", "guest": "Si", "share": 0.5, "nitrogen": 0.2}, "what": "one cell of amorphous Si₀.₅Zr₀.₅O₁.₄₅N₀.₃₆", "formula": "Zr19N14O55Si19", "method": "Quenched from the melt with the learned potential PET-MAD, which also gave the vibrations, and relaxed with its cell in r²SCAN (our DFT code). The gap with vibrations is from one snapshot, so its difference from the gap at rest is noisy. A gap is at Γ. It passes over one filled level for every 20 anions, and up to as many empty ones that are spread over fewer than ten atoms. The optical permittivity is from r²SCAN in VASP.", "check_against_measurements": {"summary": "This method failed its check, against internal photoemission from one group on 12 channels and photoemission from seven groups on silicon. Between channels, a change in the insulator's conduction edge over the channel's valence edge was 0.68 eV off (root mean square), where 0.5 was allowed and predicting no change gives 0.70. A change of insulator was 0.69 eV off for electrons, against 0.64, and 0.87 for holes, against 0.92. Without silica, both were about twice as far off as predicting no change. Against internal photoemission, the conduction edges of insulators other than silica lay 0.5 eV too low on silicon, on average, and 0.5 eV too high on germanium. Barriers for holes were 0.7 eV too high on average, and Al₂O₃'s and HfO₂'s on silicon 0.9 to 2.3 eV too high. Nine of the alloy channels weren't compared, SiGe among them. The channel's gap, which the barrier for electrons subtracts, is unchecked, as are the density, the permittivity and the bonds.", "properties": {}}, "caveats": ["By our own rule, a cell is partly crystallised if its cations' strongest Bragg peak is over half a perfect crystal's. Glassy ones have 0.15 to 0.4 of it, and some lie between.", "The hybrid's gaps of these glasses can miss those of real films by about 2 eV either way. Silica's is 9.9 eV against a measured 8.9 (Afanas'ev and Stesmans, 2000)."], "quench_ps": 14.1, "partly_crystallised": false, "density_g_cm3": 3.644, "optical_permittivity_zz": 3.425, "gap_ev": {"r2scan": 3.543, "hse06": 4.425, "dielectric_dependent_pbe0": 5.538, "dielectric_dependent_pbe0_with_vibrations": 5.893}, "cations": {"Si": {"anions_around": 4.0, "median_bond_angstrom": 1.645}, "Zr": {"anions_around": 5.474, "median_bond_angstrom": 2.095}}, "largest_force_left_ev_angstrom": 0.059, "structure_from_learned_potential": {"lattice_angstrom": [[11.553, 0.0, 0.0], [0.0, 11.553, 0.0], [0.0, 0.0, 11.553]], "sites_fractional": [["Si", 0.7907, 0.8108, 0.0826], ["O", 0.2246, 0.8034, 0.6161], ["O", 0.5521, 0.3067, 0.53], ["Si", 0.1302, 0.1647, 0.001], ["O", 0.6755, 0.8964, 0.0873], ["O", 0.6088, 0.15, 0.6888], ["O", 0.6874, 0.0003, 0.2895], ["Zr", 0.6031, 0.4903, 0.5646], ["O", 0.9099, 0.8754, 0.1186], ["O", 0.1984, 0.2561, 0.6571], ["O", 0.6046, 0.5019, 0.7548], ["O", 0.4976, 0.4984, 0.4102], ["O", 0.9964, 0.464, 0.1587], ["N", 0.4051, 0.294, 0.3017], ["Zr", 0.6205, 0.0582, 0.1393], ["Si", 0.37, 0.5245, 0.4761], ["Zr", 0.3489, 0.1755, 0.1748], ["O", 0.6572, 0.6482, 0.5452], ["Si", 0.0251, 0.6417, 0.4552], ["Zr", 0.5686, 0.3536, 0.3315], ["O", 0.3721, 0.432, 0.8676], ["Si", 0.0534, 0.0428, 0.6335], ["Zr", 0.0522, 0.9749, 0.1329], ["Zr", 0.625, 0.1773, 0.8563], ["O", 0.2159, 0.1894, 0.3547], ["O", 0.9695, 0.332, 0.8839], ["O", 0.1742, 0.0172, 0.703], ["Zr", 0.7101, 0.5542, 0.0673], ["N", 0.2697, 0.4142, 0.4699], ["O", 0.9262, 0.2849, 0.2771], ["O", 0.2691, 0.6446, 0.8296], ["N", 0.1816, 0.6161, 0.162], ["Si", 0.5367, 0.1727, 0.569], ["Si", 0.811, 0.8193, 0.8155], ["O", 0.2003, 0.9617, 0.4363], ["Zr", 0.958, 0.5894, 0.7386], ["O", 0.675, 0.2196, 0.2451], ["N", 0.7316, 0.698, 0.1563], ["N", 0.6395, 0.4295, 0.1764], ["Zr", 0.1641, 0.6406, 0.9709], ["Si", 0.1436, 0.8605, 0.5199], ["O", 0.3922, 0.7843, 0.201], ["Si", 0.1122, 0.5051, 0.2285], ["Si", 0.1305, 0.0819, 0.3957], ["Zr", 0.1314, 0.3925, 0.5867], ["Zr", 0.5315, 0.8954, 0.8368], ["O", 0.7985, 0.1332, 0.4544], ["Si", 0.9255, 0.0618, 0.8564], ["N", 0.8103, 0.1466, 0.8884], ["O", 0.7352, 0.917, 0.4967], ["Zr", 0.7777, 0.7646, 0.5565], ["Zr", 0.281, 0.8232, 0.779], ["Si", 0.1054, 0.3754, 0.8759], ["O", 0.721, 0.4054, 0.4379], ["Zr", 0.2466, 0.7258, 0.2791], ["O", 0.0641, 0.5533, 0.3547], ["O", 0.8199, 0.4805, 0.6908], ["O", 0.5793, 0.0871, 0.4669], ["O", 0.7911, 0.5446, 0.9047], ["O", 0.7299, 0.342, 0.8556], ["N", 0.1987, 0.2555, 0.8969], ["O", 0.445, 0.754, 0.7591], ["N", 0.8672, 0.734, 0.7101], ["O", 0.5905, 0.0324, 0.93], ["N", 0.8313, 0.3221, 0.0687], ["O", 0.3192, 0.6355, 0.4068], ["N", 0.4603, 0.8397, 0.986], ["O", 0.4257, 0.2148, 0.8419], ["O", 0.8934, 0.9286, 0.8368], ["Zr", 0.3246, 0.9143, 0.0772], ["N", 0.4222, 0.5362, 0.6133], ["O", 0.6852, 0.8533, 0.7602], ["Zr", 0.8529, 0.2917, 0.4296], ["O", 0.3747, 0.2886, 0.0523], ["O", 0.0252, 0.9129, 0.5784], ["O", 0.1099, 0.7576, 0.425], ["O", 0.0228, 0.6542, 0.8844], ["O", 0.0566, 0.5841, 0.5811], ["O", 0.5568, 0.6152, 0.0165], ["O", 0.2151, 0.8297, 0.9484], ["O", 0.3803, 0.9722, 0.786], ["O", 0.7934, 0.7697, 0.9463], ["O", 0.1786, 0.8655, 0.1825], ["O", 0.0625, 0.2552, 0.0918], ["O", 0.6235, 0.2223, 0.0389], ["Si", 0.2729, 0.3272, 0.3534], ["Si", 0.7347, 0.4739, 0.8006], ["O", 0.0475, 0.0498, 0.2878], ["N", 0.2183, 0.0791, 0.0847], ["O", 0.1466, 0.4674, 0.9706], ["N", 0.0278, 0.0675, 0.9628], ["Si", 0.3463, 0.3061, 0.9187], ["O", 0.4026, 0.1408, 0.5927], ["Si", 0.958, 0.3285, 0.1496], ["Si", 0.7031, 0.0328, 0.4245], ["Zr", 0.3016, 0.1387, 0.7258], ["Si", 0.6949, 0.3037, 0.131], ["N", 0.4505, 0.0363, 0.1579], ["O", 0.9664, 0.1016, 0.7235], ["O", 0.1909, 0.3904, 0.2543], ["O", 0.8956, 0.688, 0.4552], ["Si", 0.8454, 0.2818, 0.9256], ["O", 0.0634, 0.1201, 0.5138], ["O", 0.0983, 0.4476, 0.754], ["Zr", 0.428, 0.5729, 0.7793], ["Zr", 0.5464, 0.7581, 0.1118], ["O", 0.984, 0.3484, 0.5214]]}, "structure_after_r2scan": {"lattice_angstrom": [[11.385, 0.029, -0.026], [0.029, 11.729, 0.126], [-0.026, 0.126, 11.408]], "sites_fractional": [["Si", 0.794, 0.803, 0.0849], ["O", 0.222, 0.8058, 0.6157], ["O", 0.5587, 0.3042, 0.5276], ["Si", 0.1329, 0.1669, 0.0033], ["O", 0.6789, 0.8885, 0.0968], ["O", 0.606, 0.1407, 0.6871], ["O", 0.7018, 0.0065, 0.2898], ["Zr", 0.6107, 0.4947, 0.5635], ["O", 0.9162, 0.8651, 0.1158], ["O", 0.1902, 0.2561, 0.6598], ["O", 0.6023, 0.5027, 0.7583], ["O", 0.4969, 0.4991, 0.4105], ["O", 0.9886, 0.4638, 0.1588], ["N", 0.4036, 0.2973, 0.3009], ["Zr", 0.6265, 0.0532, 0.1385], ["Si", 0.3686, 0.5206, 0.4791], ["Zr", 0.3525, 0.1707, 0.1809], ["O", 0.6498, 0.6541, 0.5466], ["Si", 0.0169, 0.6457, 0.4571], ["Zr", 0.5675, 0.3576, 0.3302], ["O", 0.3732, 0.433, 0.871], ["Si", 0.0502, 0.0434, 0.628], ["Zr", 0.0549, 0.9699, 0.1276], ["Zr", 0.6243, 0.1742, 0.8547], ["O", 0.2154, 0.1883, 0.3487], ["O", 0.9707, 0.3337, 0.8819], ["O", 0.1731, 0.0191, 0.6988], ["Zr", 0.7211, 0.5489, 0.0615], ["N", 0.2695, 0.4104, 0.4725], ["O", 0.9304, 0.2838, 0.2828], ["O", 0.2713, 0.6496, 0.834], ["N", 0.1738, 0.6191, 0.1661], ["Si", 0.5349, 0.1726, 0.5652], ["Si", 0.8154, 0.8201, 0.8151], ["O", 0.1974, 0.9626, 0.432], ["Zr", 0.9514, 0.5871, 0.7467], ["O", 0.6707, 0.2226, 0.2485], ["N", 0.7378, 0.6867, 0.1558], ["N", 0.6395, 0.4284, 0.1686], ["Zr", 0.1632, 0.6409, 0.9752], ["Si", 0.1393, 0.8619, 0.5168], ["O", 0.3962, 0.7745, 0.1978], ["Si", 0.103, 0.5085, 0.2326], ["Si", 0.1272, 0.0823, 0.3886], ["Zr", 0.1285, 0.3966, 0.5902], ["Zr", 0.5352, 0.8963, 0.8311], ["O", 0.7964, 0.1381, 0.4632], ["Si", 0.9262, 0.0615, 0.8552], ["N", 0.812, 0.1471, 0.8881], ["O", 0.7326, 0.9233, 0.5012], ["Zr", 0.77, 0.7709, 0.5618], ["Zr", 0.2804, 0.8254, 0.78], ["Si", 0.1082, 0.3789, 0.8806], ["O", 0.7222, 0.4138, 0.4341], ["Zr", 0.2464, 0.7248, 0.2806], ["O", 0.0503, 0.5554, 0.3575], ["O", 0.8081, 0.4801, 0.6761], ["O", 0.5745, 0.088, 0.4616], ["O", 0.806, 0.539, 0.8915], ["O", 0.7295, 0.3403, 0.8548], ["N", 0.2019, 0.26, 0.8996], ["O", 0.447, 0.758, 0.7582], ["N", 0.8725, 0.7347, 0.7119], ["O", 0.6002, 0.0273, 0.928], ["N", 0.8321, 0.3168, 0.0693], ["O", 0.3135, 0.6311, 0.4103], ["N", 0.4669, 0.8389, 0.985], ["O", 0.428, 0.2175, 0.8406], ["O", 0.8945, 0.9286, 0.8437], ["Zr", 0.3318, 0.9139, 0.0774], ["N", 0.4226, 0.5346, 0.6163], ["O", 0.6906, 0.8532, 0.7494], ["Zr", 0.8504, 0.2943, 0.4338], ["O", 0.3814, 0.2835, 0.0554], ["O", 0.0205, 0.916, 0.5744], ["O", 0.1059, 0.7582, 0.425], ["O", 0.0196, 0.6559, 0.8891], ["O", 0.0486, 0.5854, 0.5838], ["O", 0.5667, 0.6116, 0.005], ["O", 0.2139, 0.8317, 0.9513], ["O", 0.3798, 0.9741, 0.7896], ["O", 0.7879, 0.7665, 0.9453], ["O", 0.1862, 0.8686, 0.1867], ["O", 0.0651, 0.2559, 0.0933], ["O", 0.6243, 0.2172, 0.0383], ["Si", 0.2698, 0.3277, 0.3532], ["Si", 0.7344, 0.4689, 0.7954], ["O", 0.0442, 0.0498, 0.2793], ["N", 0.2238, 0.0785, 0.0845], ["O", 0.1461, 0.4696, 0.9762], ["N", 0.0321, 0.0704, 0.9606], ["Si", 0.3502, 0.3066, 0.9207], ["O", 0.3972, 0.1469, 0.589], ["Si", 0.9594, 0.3273, 0.1524], ["Si", 0.7045, 0.0388, 0.4265], ["Zr", 0.2984, 0.1414, 0.7261], ["Si", 0.6922, 0.3014, 0.1295], ["N", 0.4552, 0.0325, 0.1615], ["O", 0.961, 0.0986, 0.7184], ["O", 0.1822, 0.3944, 0.2586], ["O", 0.8876, 0.6978, 0.4562], ["Si", 0.8477, 0.279, 0.9253], ["O", 0.0595, 0.1212, 0.5066], ["O", 0.1027, 0.4533, 0.7577], ["Zr", 0.4298, 0.5752, 0.7825], ["Zr", 0.5512, 0.7466, 0.1078], ["O", 0.9791, 0.3479, 0.5301]]}, "run_times": ["r²SCAN and HSE06 on the channel's crystal in our DFT code (8 atoms): 52 s on 16 vCPUs (AMD EPYC).", "melt, quench and vibrations of the glass with PET-MAD, 6 runs (107 atoms): 1,983 to 2,077 s each on 4 vCPUs (AMD EPYC).", "r²SCAN relaxation of the glass in our DFT code, 6 runs (107 atoms): 164 to 730 s each on 16 vCPUs (AMD EPYC, Intel Xeon).", "levels of the glass in our DFT code, once with HSE06 and twice with dielectric-dependent PBE0, 6 runs (107 atoms): 337 to 569 s each on 16 vCPUs (Intel Xeon).", "melt and quench of the insulator on the channel with PET-MAD, 10 runs (268 atoms): 1,039 to 1,784 s each on 16 vCPUs (AMD EPYC).", "r²SCAN relaxation of the stack in our DFT code, 10 runs (268 atoms): 367 to 1,084 s each on 16 vCPUs (AMD EPYC, Intel Xeon)."]}